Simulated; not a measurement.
{"step": "Si2H6* → 2 SiH3*", "covered_by": "Cl*, 4 in the cell, or 4.0 a nm²", "face": "Rh(111)", "about": "Part of a network of reactions for the thermal atomic layer deposition of Rh on itself. The slab was cut from the crystal at rev-vdW-DF2's lattice (a = 3.811 Å), and is 6.6 Å thick, with its lowest 50% of atoms held. In rev-vdW-DF2's tests of this slab with Cl, CO and an adatom, a finer k-mesh than the energies' moved an energy of adsorption by up to 0.01 eV (0.6%), a wider cell (where the site was the same) by 0.04 eV (2.1%), and more held layers by 0.06 eV (3.0%), where the percentages are of those energies' mean size. The clean slab has no moment in rev-vdW-DF2, but r²SCAN+rVV10 has a magnetic state that is 3 meV an atom lower, which isn't used.", "method": "Plane-wave PAW DFT in our DFT code. rev-vdW-DF2 made the structures and vibrations, from starts that learned potentials proposed, and r²SCAN+rVV10, optB88-vdW and RPBE are single points on those structures. optB88-vdW is close kin to rev-vdW-DF2, so their agreement shows little. RPBE has no dispersion, so it binds large fragments too weakly, to the slab and to each other. A star marks what is adsorbed. Energies are electronic, with no zero-point energy unless they say so. PET-MAD ran with D3 dispersion. The slab is Rh64, with its lowest 32 atoms held, in a cell of 1.01 nm² by 25 Å, with a dipole correction. Its k-mesh is 2×2 shifted for structures and 3×3 shifted for energies, which are extrapolated from a Gaussian smearing of 0.2 eV. Each energy had a search for lower electronic states. rev-vdW-DF2's also tested for a magnet, and the other methods have spin only where it found one. In a bond or a structure the slab's atoms are marked (s) and the layer's (l), and z is from the slab's highest atom under the layer alone. Atoms count as bonded within 1.22 times the sum of their covalent radii plus 0.1 Å, and hollows of different stacking aren't told apart. Wavenumbers are with the slab held still, so by the reduced mass the stretch of a bond to one of its atoms is too low, by up to about half where that atom is much the lighter. The layer is held still too, so the stretch of a heavy atom's bond to one of its light atoms can be several times too low. The layer's copies are spectators, and whatever the equation names is added to them. Every structure has that same count, which stay whole on the slab but are arranged anew, and its energy is taken against the layer alone, as its own search arranged it, which needn't be the lowest way. What is added can squeeze the spectators into the rest of a small cell, which can cost more than on a wide face at this coverage. Only a metal atom that is added, bare or in a complex, may bond to spectators, and not if one of its ligands is their like. Any other bond to one counts as another species, and so as another step. Whether such a layer would form, or last at a process's temperature, isn't tested here. Each reactant and product is at its lowest found, in a cell of its own with the whole layer. But Si2H6* was sought by landing the free molecule, so a lower form may lie behind a barrier. A path may pass through such a form, and the values still count from the given one.", "the_layer_alone_in_rev-vdW-DF2": {"copies_by_their_bonds": {"Cl to 3 Rh": 4}}, "search": "The learned potential PET-MAD began 36 scans and 80 guesses with the bonds half made, and refined the lowest. DFT tried 1 of its lowest paths, and a lower one may exist. Moves between sites, of the spectators too, are taken to be faster than the step.", "known_errors": ["Against 15 barriers of small molecules on Ru, Rh, Ir and NiAl, derived from measurements (three are those of functionals that match molecular beams, one of them RPBE), the mean absolute error was 0.41 eV (46% of the mean size) in rev-vdW-DF2, 0.50 (55%) in r²SCAN+rVV10, 0.35 (39%) in optB88-vdW and 0.16 (18%) in RPBE. On average rev-vdW-DF2 put the 7 from the gas 0.56 eV (77%) too low, the 5 splittings on the surface 0.29 eV (31%) too low and the 3 recombinations 0.28 eV (22%) too high. In rev-vdW-DF2, 29 differences between them of over 0.2 eV (0.87 on average) were 58% off, and 86% had the right sign. So rev-vdW-DF2 missed our pass mark (0.2 eV and 25%, with differences under 50% off and 85% right in sign). RPBE met it. Trends between faces are barely tested. No measured case had a halogen, a precursor or a large ligand, or was on Mo or a silicide.", "That check is of clean faces. Among spectators only two values were checked, water's binding among O on Ru and CO's barrier to burning among O on Rh (with 0.44 of a layer, against the measured 0.5), and the mean absolute error was 0.18 eV (20% of the mean size) in rev-vdW-DF2, 0.33 (37%) in r²SCAN+rVV10, 0.18 (21%) in optB88-vdW and 0.27 (30%) in RPBE. These are too few for a pass.", "A lower arrangement may exist. A fragment that is no step's reactant has seldom had such a start.", "Of 161 random states and tops on covered faces, a search twice as long from another seed found one lower by over 0.1 eV for 29 (18%), by 1.12 eV at most, and only a higher one for 25. It found one for 1 of the 2 that had none.", "In 14 random cases with no spin in the narrower cells, VASP's r²SCAN+rVV10 gave the saddles' heights over their two ends within 0.008 eV of this program's on average (1.0% of their mean size), and 0.04 eV at worst."], "outcome": "On the lowest proposed path DFT couldn't converge this step's saddle, so the barrier is only an estimate, which may be too high or too low. The top is no stationary point: DFT relaxed it with its reacting coordinates held where PET-MAD's path was highest, and with springs on any other bond within the adsorbate that was about to part. ", "reaction_energy_eV": {"covered": {"rev-vdW-DF2": -3.34, "r²SCAN+rVV10": -3.94, "optB88-vdW": -2.85, "RPBE": -2.64, "range": "1.30 eV, 41% of their mean size (1.09 eV without RPBE)", "signs": "agree"}}, "in_rev-vdW-DF2": {"apart": {"Si2H6*": "H to 1 Rh", "SiH3*": "Si to 3 Rh; H to 1 Rh (×2)"}, "at_the_top": {"bonds_to_the_slab_Å": {"H7–Rh(s)": [1.8]}, "own_bonds_Å": {"Si1–H2": 1.49, "Si1–H3": 1.5, "Si1–H4": 1.49, "Si1–Si5": 2.39, "Si5–H6": 1.49, "Si5–H7": 1.55, "Si5–H8": 1.49}, "bader_charge_e": 0.1, "bader_charges_e": {"Si1": 2.04, "H2": -0.64, "H3": -0.63, "H4": -0.64, "Si5": 1.8, "H6": -0.63, "H7": -0.55, "H8": -0.63}, "work_function_eV": {"the_layer_alone": 5.21, "with_it": 4.87}, "wavenumbers_cm-1": "56 63 72 105 116 157 191 378 390 419 531 573 735 752 835 893 903 908 1937 2084 2147 2153 2159 2170", "to_the_nearest_spectators_Å": ["H3–Cl(l) 3.06", "Si5–Cl(l) 3.41", "Si5–Cl(l) 3.46"], "structure_Å": "Si1 0.00 0.00 3.74; H2 0.90 0.89 4.54; H3 0.64 -0.32 2.43; H4 -0.25 -1.27 4.50; Si5 -2.08 1.12 3.33; H6 -3.26 0.41 3.90; H7 -2.37 1.14 1.81; H8 -2.09 2.55 3.75; Rh(s) -2.25 1.17 0.01; Cl(l) 3.16 -1.96 1.86; Cl(l) 0.47 2.85 1.87; Cl(l) -2.29 -2.01 1.87"}}, "notes": ["Past the top further bonds part, to give 2 SiH2* + 2 H*, so the path doesn't end at the equation's products.", "In RPBE the reactant lies above the free molecule at this structure, so barriers and rates from that state mean little there."], "doubts": ["The barrier to getting through the layer from the gas has no estimate here, and may be what limits this step.", "Some of these results are doubtful; see the notes after them."], "notes_on_the_results": {"doubts": ["On PET-MAD 53 of 56 starts of Si2H6* broke up, so it may split where it reaches the slab, as most of those starts put it in a ready hole in the layer. Its state is only the lowest that stayed whole.", "In rev-vdW-DF2 2 of 4 starts of SiH3* didn't stay as they were. The lowest of those became SiH2* + H*, 0.18 eV below the given state, which may be short-lived."]}, "run_times": ["a search for a fragment's layers with the learned potential PET-MAD (80 atoms): 1,320 s on 16 vCPUs (AMD EPYC).", "anneals by molecular dynamics, and relaxations with a learned potential, and not DFT (68 atoms): 90 s on one shared H100.", "relaxations with a learned potential, and not DFT (68 atoms): 1 s on one shared H100.", "rev-vdW-DF2 relaxation of a slab in our DFT code, 4 runs (68 atoms): 31 to 46 s each on 16 vCPUs (AMD EPYC).", "rev-vdW-DF2 single point on a slab in our DFT code, with a search for lower electronic states, 4 runs (68 to 76 atoms): 43 to 934 s each on 16 vCPUs (AMD EPYC, Intel Xeon).", "a search for a fragment's poses with the learned potential PET-MAD (72 atoms): 198 s on 16 vCPUs (AMD EPYC).", "a search for a fragment's poses among spectators with the learned potential PET-MAD (76 atoms): 465 s on 16 vCPUs (AMD EPYC).", "a search for a step's saddles with the learned potential PET-MAD (76 atoms): 4,558 s on 16 vCPUs (Intel Xeon).", "rev-vdW-DF2 search for a saddle and its ends in our DFT code, with the learned potential PET-MAD choosing the steps (76 atoms): 8,303 s on 16 vCPUs (Intel Xeon).", "r²SCAN+rVV10 single point on a slab in our DFT code, with a search for lower electronic states, 2 runs (68 to 76 atoms): 209 to 452 s each on 16 vCPUs (Intel Xeon).", "optB88-vdW single point on a slab in our DFT code, with a search for lower electronic states, 2 runs (68 to 76 atoms): 76 to 78 s each on 16 vCPUs (AMD EPYC, Intel Xeon).", "RPBE single point on a slab in our DFT code, with a search for lower electronic states, 2 runs (68 to 76 atoms): 39 to 114 s each on 16 vCPUs (AMD EPYC, Intel Xeon).", "rev-vdW-DF2 force constants of an adsorbate by finite differences in our DFT code, 2 runs (76 atoms): 341 to 431 s each on 16 vCPUs (AMD EPYC)."]}